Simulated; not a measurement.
{"formula": "Tl2AgAl3F12", "space_group": "R-3m", "property": "electric field gradients and quadrupole couplings", "method": {"name": "r²SCAN", "program": "dft", "known_error": "In our tests on 74 crystals, 83 quadrupole couplings of various elements lay typically 10% from the measured ones, and within 25% four times in five, though small ones can be far off."}, "notes": ["The gradients are for atoms at rest. Vzz is the tensor's principal value of largest size. A coupling is the size of eQVzz/h, for the isotope's tabulated quadrupole moment Q (Stone, IAEA, INDC(NDS)-0833, 2021). A site's number counts its element's sites in the structure's order.", "Spin–orbit coupling is left out, which can move the gradients at and beside Tl. In our tests it moved some heavy elements' by next to nothing, and Bi's in Bi₂Se₃ by over half.", "We haven't compared a gradient at Tl with measurement, so the known error doesn't cover it.", "The remaining notes are on the crystal's structure and ground state.", "r²SCAN puts Cu's and Ag's filled d levels too high, so such a compound's gap is typically 1 to 2 eV too narrow, and can close.", "With spin–orbit coupling a gap in r²SCAN is usually too narrow, so it needn't be nearer the real one than the gap without."], "structure": {"cell": {"a": 7.014, "c": 17.598}, "sites": [["Tl", "6c", 0, 0, 0.3723], ["Ag", "3a", 0, 0, 0], ["Al", "9d", 0.5, 0, 0.5], ["F", "18h", 0.1239, 0.8761, 0.1594], ["F", "18h", 0.1537, 0.8463, 0.7331]], "relaxed_in": "r²SCAN", "starting_structure": "a calculated one from the Alexandria database"}, "values": {"sites": {"Tl": {"Vzz_1e21_V_per_m2": -9.41, "asymmetry": 0.0}, "Ag": {"Vzz_1e21_V_per_m2": 5.03, "asymmetry": 0.0}, "Al": {"Vzz_1e21_V_per_m2": -2.21, "asymmetry": 0.11, "Vzz_axis": "towards a neighbouring F", "isotope": "27Al", "quadrupole_coupling_size_MHz": 7.82, "highest_NQR_line_MHz": 2.34}, "F1": {"Vzz_1e21_V_per_m2": 10.3, "asymmetry": 0.27}, "F2": {"Vzz_1e21_V_per_m2": 6.4, "asymmetry": 0.53}}}, "ground_state": {"method": "r²SCAN", "program": "dft", "energy_above_hull_meV_per_atom": 0, "magnetic_order": "none"}, "notes_on_the_results": {"notes": ["Among the atoms of Al, Vzz lies along 3 different directions.", "By Löwdin's projections, Al's p orbital along the axis of Vzz holds 0.38 electrons, and the two across it 0.36 each on average. These counts move charge from anions to cations, so they compare only between sites with like neighbours, and to about 0.03 electron. In our tests an imbalance of under 0.2 electron followed the gradient poorly."]}, "run_times": {"this_property": ["r²SCAN single point with electric field gradients (18 atoms, 196 k-points): 17 s on 4 vCPUs (Intel Xeon).", "r²SCAN single point (18 atoms, 196 k-points): 16 s on 4 vCPUs (Intel Xeon).", "Together these used 2.2 vCPU-minutes."]}}